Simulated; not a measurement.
{"formula": "MgGa2TeS6", "space_group": "C2/c", "property": "relaxed structure and formation energy", "method": {"name": "r²SCAN", "program": "dft", "known_error": "On compounds other than oxides and halides in our tests, it missed measured formation enthalpies by 0.06 eV per atom and volumes by 1.6% on average. Its competing phases and elements may have used any of our builds. Put on one zero, their energies agreed within 0.13 meV per atom in nine of ten, but about one magnetic run in fifty ended in another state."}, "notes": ["A learned potential took the relaxation's first steps, and DFT finished it. No distortion of lower symmetry was looked for, except any that an order of spins or orbitals brings, so the crystal may be unstable against one.", "The values with spin–orbit coupling rest on a further run, with no atom moved. All the others leave it out.", "The hull is built from a list of measured and predicted phases of these elements, in the same method. Most of those were relaxed by a learned potential and then loosely by DFT, which in a few left the potential's cell as it was.", "A label such as S1 counts that element's sites, in the structure's order.", "The formation energy is relative to hcp Mg, α-Ga, trigonal Te and orthorhombic S₈.", "Our list of phases has no other structure of this formula, so none was compared.", "The gap in r²SCAN is typically 20 to 30% too narrow, by our tests."], "values": {"formation_energy_eV_per_atom": -0.687, "energy_above_hull_meV_per_atom": 72, "cohesive_energy_eV_per_atom": 3.43, "band_gap_eV": 1.73, "gap_is_direct": false, "least_direct_gap_eV": 1.83, "density_g_per_cm3": 3.69, "volume_Å3_per_atom": 21.76, "magnetic_order": "none", "formation_energy_with_spin_orbit_eV_per_atom": -0.683, "band_gap_with_spin_orbit_eV": 1.68, "least_direct_gap_with_spin_orbit_eV": 1.77, "dimensions_of_bonding": 3, "is_polar": false, "nearest_neighbours_Å": {"Ga–S": 2.25, "Te–S": 2.49, "Mg–S": 2.51}, "neighbours": {"Mg": "6 S (2 at 2.51, 2 at 2.61 and 2 at 2.67 Å) [MgS₆ octahedron, angles 79 to 117°]", "Ga": "4 S (2 at 2.25, 1 at 2.26 and 1 at 2.38 Å) [GaS₄ tetrahedron, angles 104 to 115°]", "Te": "4 S (2 at 2.49 and 2 at 2.64 Å)", "S1": "1 Ga at 2.38 Å, 1 Te at 2.49 Å and 2 Mg at 2.61 and 2.67 Å", "S2": "1 Ga at 2.25 Å, 1 Mg at 2.51 Å and 1 Te at 2.64 Å", "S3": "2 Ga at 2.25 and 2.26 Å (120° apart)"}, "shortest_distances_of_other_pairs_Å": {"Ga–Ga": 3.91, "Mg–Mg": 3.97}, "lowest_mixture_of_other_formulas": [{"formula": "MgGa2S4", "space_group": "C2/c", "share_of_atoms": 0.7, "formation_energy_eV_per_atom": -1.083, "structure_is_from": "the Materials Project"}, {"formula": "S", "share_of_atoms": 0.2}, {"formula": "Te", "share_of_atoms": 0.1}], "energy_above_that_mixture_meV_per_atom": 72}, "structure": {"cell": {"a": 12.417, "b": 10.744, "c": 6.735, "beta": 104.37}, "sites": [["Mg", "4e", 0, 0.0982, 0.25], ["Ga", "8f", 0.196, 0.4077, 0.2444], ["Te", "4e", 0, 0.7362, 0.25], ["S", "8f", 0.1072, 0.0937, 0.6362], ["S", "8f", 0.1368, 0.2206, 0.1112], ["S", "8f", 0.1366, 0.4304, 0.534]], "relaxed_in": "r²SCAN", "before_relaxation": {"source": "a calculated one from the Alexandria database", "space_group": "C2/c", "cell": {"a": 12.49, "b": 10.862, "c": 6.75, "beta": 103.88}, "sites": [["Mg", "4e", 0, 0.0991, 0.25], ["Ga", "8f", 0.1952, 0.407, 0.2507], ["Te", "4e", 0, 0.7364, 0.25], ["S", "8f", 0.1072, 0.0921, 0.6356], ["S", "8f", 0.1367, 0.2216, 0.1111], ["S", "8f", 0.1367, 0.4282, 0.5455]]}}, "notes_on_the_results": {"notes": ["Through its 6 S, Mg shares edges with 2 Mg and 3 Te, and corners with 6 Ga. Through its 4 S, Ga shares corners with 3 Mg, 2 Ga (Ga–S–Ga 120°) and 2 Te. Through its 4 S, Te shares edges with 3 Mg, and corners with 4 Ga.", "No moments survive from a start with parallel spins.", "The band gap is indirect, from a point near k = (1.05, 0, −0.36) to a point near k = (0.49, 0, −0.16). The least direct gap lies at the zone-boundary point k = (1, 0, 0). Here k is in the reciprocal axes of the conventional cell."]}, "run_times": {"relaxation_and_ground_state": ["The learned potential PET-MAD, first guess at the structure, which DFT may not use (20 atoms): 15 s on 4 vCPUs (AMD EPYC).", "r²SCAN single point, 2 runs (20 atoms): 10 s (30 k-points, spin-polarised) and 10 s (105 k-points) on 16 vCPUs (AMD EPYC).", "r²SCAN single point (20 atoms, 18 k-points): 11 s on 4 vCPUs (AMD EPYC).", "r²SCAN relaxation (20 atoms, 30 k-points, 7 steps): 7 s on 16 vCPUs (AMD EPYC).", "r²SCAN single point with band energies, 4 runs (20 atoms, 30 k-points): from 9 s (bands at 17 k-points) to 18 s (bands at 90 k-points) on 16 vCPUs (AMD EPYC), summing to 57 s.", "r²SCAN+SOC single point with band energies (20 atoms, 18 k-points, bands at 14 k-points): 22 s on 16 vCPUs (AMD EPYC).", "Together these used 30 vCPU-minutes."]}}